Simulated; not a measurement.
{"material": "amorphous Al₄₃Ti₃₆Hf₂₁ oxide", "nominal_atomic_percent": {"Al": 15.44, "Hf": 7.54, "O": 64.09, "Ti": 12.93}, "how_its_cells_were_made": "The learned potential PET-MAD-S 1.6 cooled 6 melts of about 101 atoms (starting temperature 3200 to 4400 K) at 71 to 210 K/ps, with its pressure corrected to DFT's, to 45% of their starting temperature, and then to 300 K in a few ps. VASP, in r²SCAN+rVV10 without spin, then relaxed each glass's atoms and volume at 0 K. Springs kept the hot anions from pairing. So fast a quench leaves more disorder than a real glass has, and the composition may really crystallise or unmix.", "cells": 6, "density": {"method": "The volume that VASP's r²SCAN+rVV10 gave after the learned potential's quench.", "known_error": "It was 4% from the measured density (root mean square) in 45 oxide glasses and dense films.", "g_per_cm3": 5.14}, "thermal_conductivity": {"method": "Calculated by the harmonic theory of Allen and Feldman, in r²SCAN+rVV10 without spin, by our plane-wave PAW DFT code. That relaxed each cell's atoms again at its volume, to 0.003 eV/Å, and found its force constants by perturbation theory, at 500 eV and Γ. They were interpolated to 4×4×4 wavevectors, with the long-ranged forces of the Born charges. A mode's diffusivity sums its couplings to the others by the heat flux, and we gave that sum's delta function a Gaussian's standard deviation of 1.3 to 1.4 meV, which is four spacings of the lower half of the modes. The modes have Bose–Einstein statistics, and the structure is frozen at every temperature. Anharmonicity, the long free paths of sound waves, any electrons' heat and a film's interfaces are left out.", "known_error": "It usually reads low, and it failed its check on films. For about 55 bulk oxide glasses at room temperature, it gave a median 0.8 of the measured value, and 0.65 to 1.1 for eight in ten. About a quarter of those were measured as diffusivities, which we multiplied by our own heat capacities. For 19 oxide and nitride films the median was 0.8 too, but that range was 0.5 to 1.6, and it predicted the changes between one laboratory's films no better than assuming none. In–Zn and In–Ga–Zn oxides read 0.45 to 0.75, and no oxide of Hf or Zr could be checked. Other temperatures are nearly unchecked, and the cold values can be much lower still, as Si₃N₄'s was at 100 K.", "numerical_tests": "In tests on three to fourteen oxide cells each, other k-points, a higher cutoff or HSE06 moved the value at 300 K by under 2%. Twice the atoms moved Al₂O₃'s by 2%, and SiO₂'s by −1 ± 8%. VASP's force constants, with our own sum, agreed within 3% in two cells.", "cautions": ["Some of these results are doubtful; see the notes after them."], "at_300_k_w_per_m_k": 1.1, "its_standard_error_over_the_cells": 0.01, "by_cell_at_300_k_w_per_m_k": {"1": 1.09, "2": 1.07, "3": 1.16, "4": 1.13, "5": 1.07, "6": 1.1}, "thermal_diffusivity_at_300_k_mm2_per_s": 0.421, "by_temperature_w_per_m_k": {"100 K": 0.436, "150 K": 0.675, "200 K": 0.862, "250 K": 1.0, "300 K": 1.1, "400 K": 1.24, "500 K": 1.31, "600 K": 1.36}, "notes_on_the_results": {"cautions": ["In cell 1, some interpolated modes away from Γ are imaginary, and are left out."]}}, "minimum_thermal_conductivity": {"method": "Cahill and Pohl's formula, for comparison, with the speeds of sound from Voigt's averages of VASP's r²SCAN+rVV10 elastic constants. For those a learned potential proposed how the ions follow a strain.", "known_error": "For about 75 oxides and nitrides, the value at 300 K was a median 1.0 times the measured one, and 0.7 to 1.6 for eight in ten. Such cells' Young's moduli average about a fifth under the measured ones, so the speeds are probably a tenth low.", "longitudinal_and_transverse_speeds_km_per_s": [6.32, 3.38], "at_300_k_w_per_m_k": 1.2, "at_high_temperature_w_per_m_k": 1.5}, "thermodynamics": {"method": "Our harmonic sums over the same r²SCAN+rVV10 modes of our DFT code, at constant volume.", "known_error": "They weren't checked against measurements. They leave out anharmonicity, expansion, the glass transition and the configurational entropy.", "heat_capacity_j_per_g_k": {"100 K": 0.169, "150 K": 0.282, "200 K": 0.378, "250 K": 0.453, "300 K": 0.51, "400 K": 0.586, "500 K": 0.63, "600 K": 0.658}, "vibrational_entropy_at_300_k_j_per_k_and_mole_of_atoms": 15.8, "zero_point_energy_mev_per_atom": 80.2}, "vibrations": {"method": "Our sums over the same harmonic r²SCAN+rVV10 modes and Allen–Feldman diffusivities of our DFT code, with the cells pooled. A participation ratio is 1 where all atoms share a mode's energy equally.", "known_error": "They weren't checked against measurements. In four cells of various glasses, VASP's wavenumbers agreed within about 5 cm⁻¹ (root mean square). So small a cell describes the lowest band poorly, and overstates a localised mode's participation ratio.", "columns": ["per cent of the modes", "their mean diffusivity in mm²/s", "per cent of the conductivity at 300 K", "their mean participation ratio at Γ", "per cent of the infrared intensity at Γ, by the Born charges of every cell"], "by_wavenumber_per_cm": {"0 to 100": [4.8, 0.733, 11.8, 0.17, 0.6], "100 to 200": [13.2, 0.46, 19.7, 0.32, 3.2], "200 to 300": [15.4, 0.453, 21.1, 0.45, 9.5], "300 to 400": [15.1, 0.417, 17.1, 0.46, 16.4], "400 to 500": [14.5, 0.373, 12.7, 0.43, 21.4], "500 to 600": [12.6, 0.338, 8.4, 0.4, 19.6], "600 to 700": [9.2, 0.3, 4.5, 0.34, 13.7], "700 to 800": [7.9, 0.289, 2.9, 0.27, 9.3], "800 to 900": [5.7, 0.27, 1.6, 0.2, 4.4], "900 to 1000": [1.6, 0.183, 0.2, 0.07, 1.6], "1000 to 1100": [0.2, 0.058, 0.0, 0.02, 0.3]}}, "dielectric_response": {"method": "Perturbation theory in r²SCAN+rVV10 by our DFT code, on a shifted 2×2×2 mesh, with the ions' part from the harmonic modes at Γ. One soft mode can dominate that part in a cell, so these are medians over every cell.", "known_error": "These weren't themselves checked against measurements. In 356 oxide cells both constants were a median 2% above those of a method in VASP, whose static constant erred by about 25% against measured oxides. That one was 1.6 to 1.8 times too high for five of nine films with much La or Zr, and only 0.4 to 0.6 of the four highest measured constants, those of Nb₂O₅, SrTa₂O₆, LaLuO₃ and a bismuth borate.", "electronic_dielectric_constant": 4.27, "static_dielectric_constant": 17.2, "mean_born_charges_e": {"Al": 3.1, "Hf": 5.03, "O": -2.27, "Ti": 4.7}}, "notes_on_the_results": {"remarks": ["1 of the 6 melts showed Bragg peaks at first, and ended amorphous only when cooled again, faster."]}, "run_times": ["r²SCAN+rVV10 relaxation, perturbation theory with a field and Allen–Feldman sums in our DFT code, 6 runs (98 to 103 atoms): 506 to 673 s each on 16 vCPUs (AMD EPYC)."]}